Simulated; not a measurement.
{"formula": "AgBiP2Se6", "space_group": "R-3", "property": "relaxed structure and ground state", "method": {"name": "r²SCAN", "program": "VASP 6.6.1", "in_general": "The crystal is relaxed with density functional theory in VASP, a plane-wave PAW code, using r²SCAN, a meta-GGA functional, with spin. DFT starts from a learned potential's guess (PET-MAD or PET-OMat) where that lies near the starting structure, and from the starting structure too where the guess goes far. A few collinear magnetic orders are tried wherever a moment survives, and the relaxation keeps the starting symmetry unless such an order lowers it. All this is at 0 K, for perfectly ordered crystals, without zero-point energy, spin–orbit coupling, a Hubbard U or long-range dispersion forces. VASP gives the energies, forces and stresses, and our own optimiser moves the atoms and the cell, with the stress corrected for the finite cutoff.", "caveats": ["Spin–orbit coupling, which is left out, may narrow or close this gap. In our tests on 266 insulators with bismuth, pooled over methods from PBE and r²SCAN to hybrids and G₀W₀, it took 0.45 eV off the gap in the median, and up to 1.7."]}, "structure": {"cell": {"a": 6.709, "c": 41.802}, "sites": [["Ag", "6c", 0, 0, 0.0906], ["Bi", "6c", 0, 0, 0.4136], ["P", "6c", 0, 0, 0.2233], ["P", "6c", 0, 0, 0.2777], ["Se", "18f", -0.0051, 0.3667, 0.6258], ["Se", "18f", 0.0158, 0.653, 0.8736]], "relaxed_in": "r²SCAN", "starting_structure": "a measured one from the Crystallography Open Database", "before_relaxation": {"space_group": "R-3", "cell": {"a": 6.652, "c": 39.615}, "sites": [["Ag", "6c", 0, 0, 0.0944], ["Bi", "6c", 0, 0, 0.412], ["P", "6c", 0, 0, 0.2221], ["P", "6c", 0, 0, 0.279], ["Se", "18f", 0.0012, 0.3761, 0.6278], ["Se", "18f", 0.0098, 0.6437, 0.8712]]}}, "values": {"volume_Å3_per_atom": 27.16, "density_g_per_cm3": 5.21, "formation_energy_eV_per_atom": -0.245, "cohesive_energy_eV_per_atom": 2.96, "band_gap_eV": 1.7, "least_direct_gap_eV": 1.8, "magnetic_order": "none"}, "measured": ["Measured at an unlisted temperature: a = 6.652 Å and c = 39.615 Å (Gave et al., Inorganic Chemistry, 2005; COD 4327327). The relaxed volume is 7.3% larger. In the measured cell, the relaxed fractional coordinates put every atom within 0.16 Å of its measured place."], "notes_on_the_results": {"notes": ["Relaxed AgBiP₂Se₆: space group R-3, 20 atoms in the primitive cell, 27.16 Å³ per atom, 5.21 g/cm³", "Neighbours: Ag has 6 Se (3 at 2.81 and 3 at 2.99 Å) [AgSe₆ octahedron, angles 77 to 98°]. Bi has 6 Se (3 at 2.96 and 3 at 2.97 Å) [BiSe₆ octahedron, angles 82 to 95°]. P1 has 3 Se at 2.20 Å and 1 P at 2.27 Å. P2 has 3 Se at 2.19 Å and 1 P at 2.27 Å. Se1 has 1 P at 2.19 Å, 1 Bi at 2.97 Å and 1 Ag at 2.99 Å. Se2 has 1 P at 2.20 Å, 1 Ag at 2.81 Å and 1 Bi at 2.96 Å. The shortest Ag–Bi distance is 3.90 Å.", "The strongest bonds, judged by their lengths, form layers, and the shortest contact between those is Se–Se at 4.04 Å.", "DFT ends in this structure both from the starting structure and from a learned potential's guess.", "Formation energy: −0.245 eV per atom, from fcc Ag (space group Fm-3m), rhombohedral Bi (space group R-3m), black P (space group Cmce; measured enthalpies usually start from red P or else from white P, which lies higher) and trigonal Se (space group P3_121).", "Magnetism: no moments survive from a start with parallel spins.", "Band gap (r²SCAN): 1.70 eV, indirect, from a point near k = (0.16, 0.14, 0.28) to Γ. At their nearest, the two edges' k-points lie 0.29 Å⁻¹ apart. The least direct gap is 1.80 eV, at Γ. Spin–orbit coupling, which is left out, may narrow or close this gap. In our tests on 266 insulators with bismuth, pooled over methods from PBE and r²SCAN to hybrids and G₀W₀, it took 0.45 eV off the gap in the median, and up to 1.7. Here k is in the reciprocal axes of the conventional cell."]}, "run_times": {"this_calculation": ["VASP, r²SCAN single point, 2 runs (20 atoms, 16 k-points, spin-polarised, light settings): 6.0 to 6.6 min each on 4 vCPUs (Intel Xeon).", "The learned potential PET-OMat, finite-difference Hessian to precondition DFT's relaxation, 3 runs (20 atoms): 8 to 13 s each on 4 vCPUs (AMD EPYC), summing to 30 s.", "VASP, r²SCAN relaxation, 3 runs (20 atoms): from 4.6 min (16 k-points, 5 steps) to 9.7 min (49 k-points, 3 steps) on 16 vCPUs (Intel Xeon), summing to 20 min.", "VASP, r²SCAN single point with band energies (20 atoms, 25 k-points, bands at 130 k-points): 19 min on 16 vCPUs (AMD EPYC).", "Together these used 11 vCPU-hours."]}}